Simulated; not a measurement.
{"formula": "CsCdAuS2", "space_group": "Cmme", "property": "relaxed structure and ground state", "method": {"name": "vdW-DF2", "program": "VASP 6.6.1", "in_general": "The crystal is relaxed with density functional theory in VASP, a plane-wave PAW code, using vdW-DF2, a nonlocal van der Waals functional, with spin. DFT starts from a learned potential's guess (PET-MAD or PET-OMat) where that lies near the starting structure, and from the starting structure too where the guess goes far. A few collinear magnetic orders are tried wherever a moment survives, and the relaxation keeps the starting symmetry unless such an order lowers it. All this is at 0 K, for perfectly ordered crystals, without zero-point energy, spin–orbit coupling or a Hubbard U. VASP gives the energies, forces and stresses, and our own optimiser moves the atoms and the cell, with the stress corrected for the finite cutoff."}, "values": {"volume_Å3_per_atom": 31.79, "density_g_per_cm3": 5.29, "formation_energy_eV_per_atom": -0.857, "band_gap_eV": 1.73, "least_direct_gap_eV": 2.1, "magnetic_order": "none"}, "structure": {"cell": {"a": 6.978, "b": 14.168, "c": 6.432}, "sites": [["Cs", "4g", 0, 0.25, 0.2703], ["Cd", "4a", 0.25, 0, 0], ["Au", "4d", 0, 0, 0.5], ["S", "8m", 0, 0.1073, 0.79]], "relaxed_in": "vdW-DF2", "starting_structure": "a measured one from the Crystallography Open Database", "before_relaxation": {"space_group": "Cmme", "cell": {"a": 6.583, "b": 14.055, "c": 6.037}, "sites": [["Cs", "4g", 0, 0.25, 0.2719], ["Cd", "4a", 0.25, 0, 0], ["Au", "4d", 0, 0, 0.5], ["S", "8m", 0, 0.1087, 0.7881]]}}, "measured": ["Measured at an unlisted temperature: a = 6.583 Å, b = 14.055 Å and c = 6.037 Å (Chemistry - A European Journal, 1998; COD 1510375). The relaxed volume is 13.8% larger. In the measured cell, the relaxed fractional coordinates put every atom within 0.03 Å of its measured place."], "notes_on_the_results": {"notes": ["Relaxed CsCdAuS₂: space group Cmme, 10 atoms in the primitive cell, 31.79 Å³ per atom, 5.29 g/cm³", "Neighbours: Cs has 8 S (2 at 3.69, 2 at 3.91 and 4 at 4.05 Å) and 2 Au at 3.84 Å [distorted CsS₈ cube]. Cd has 4 S at 2.68 Å [CdS₄ tetrahedron, angles 99 to 119°]. Au has 2 S at 2.41 Å (180° apart). S has 1 Au at 2.41 Å, 2 Cd at 2.68 Å and 4 Cs (1 at 3.69, 1 at 3.91 and 2 at 4.05 Å). The shortest Cd–Cd distance is 3.49 Å, Au–Au 3.49 Å and Cd–Au 3.66 Å.", "Formation energy: −0.857 eV per atom, from bcc Cs (space group Im-3m), hcp Cd (space group P6_3/mmc), fcc Au (space group Fm-3m) and orthorhombic S₈ (space group Fddd).", "Magnetism: no moments survive from a start with parallel spins.", "Band gap (vdW-DF2): 1.73 eV, indirect, from the zone-boundary point k = (0, 1, 0.5) to Γ. The least direct gap is 2.10 eV, at Γ. Here k is in the reciprocal axes of the conventional cell."]}, "run_times": {"this_calculation": ["VASP, vdW-DF2 single point, 2 runs (10 atoms): 66 s (16 k-points, spin-polarised, light settings) and 95 s (96 k-points) on 16 vCPUs.", "The learned potential PET-OMat, finite-difference Hessian to precondition DFT's relaxation (10 atoms): 8 s on 4 vCPUs (Intel Xeon).", "VASP, vdW-DF2 relaxation (10 atoms, 16 k-points, 4 steps): 2.0 min on 16 vCPUs (Intel Xeon).", "VASP, vdW-DF2 single point with band energies (10 atoms, 36 k-points, bands at 103 k-points): 3.7 min on 16 vCPUs (AMD EPYC).", "Together these used 2.2 vCPU-hours."]}}